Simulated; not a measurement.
{"formula": "Sr10Bi4O3", "space_group": "I4/mmm", "property": "surface energy and work function", "of": {"face": "(1 0 3)", "terminations": ["Sr, with SrO at 0.45 Å beneath it as cut", "SrO, with Sr at 0.21 Å beneath it as cut"]}, "method": {"name": "r²SCAN+rVV10 on a slab", "program": "dft", "known_error": "In our r²SCAN tests, work functions were 0.2 eV too low on average and up to 0.7 (37 faces of 16 crystals), and five elements' mean surface energies within 21% of measurement; compounds' are untested."}, "notes": ["The surface stress is rough: in our test on one face of a metal, it went from 0.8 to 1.9 N/m with the mesh and the thickness.", "The cut breaks 15.3 Sr–Bi (3.48 to 3.66 Å) and 4.8 Sr–O (2.53 to 3.11 Å) bonds per nm², for the two new faces together.", "The slab's two sides differ, so its energy and stress are their means, and any pair of numbers is in the order of the terminations.", "The slab is bare and stoichiometric. A learned potential (PET-OMat) chose its cut and starting positions, from which r²SCAN+rVV10 relaxed it, with its middle held. A reconstruction may have been missed, and no other thickness was tried.", "The values leave out spin–orbit coupling."], "caution": "Some of these results are doubtful; see the notes after them.", "values": {"mean_surface_energy_J_per_m2": 0.53, "work_function_eV": [2.33, 2.68], "mean_tensile_surface_stress_averaged_over_directions_N_per_m": 0.8, "outer_atoms_move_out_from_slab_middle_A": [{"Sr": 0.1}, {"O": -0.19, "Sr": 0.22}]}, "structure": {"cell": {"a": 5.062, "c": 38.423}, "sites": [["Sr", "4c", 0, 0.5, 0], ["Sr", "4e", 0, 0, 0.068], ["Sr", "4e", 0, 0, 0.2138], ["Sr", "8g", 0, 0.5, 0.1363], ["Bi", "4e", 0, 0, 0.3017], ["Bi", "4e", 0, 0, 0.4325], ["O", "2a", 0, 0, 0], ["O", "4e", 0, 0, 0.1329]], "relaxed_in": "r²SCAN+rVV10", "starting_structure": "a calculated one from the Alexandria database", "slab": {"atoms": 51, "thickness_A": 14.1, "surface_cell": {"a": 5.06, "b": 20.81, "gamma": 97.0}}}, "ground_state": {"method": "r²SCAN+rVV10", "program": "dft", "energy_above_hull_meV_per_atom": 78, "magnetic_order": "none"}, "notes_on_the_results": {"notes": ["Those differ slightly, which adds to the error of any difference between the runs, and can by itself fail a check.", "Another cut of this face gives 0.5 J/m²."]}, "run_times": {"this_property": ["The learned potential PET-OMat, first guess at the structure, which DFT may not use (17 atoms): 16 s on 4 vCPUs (Intel Xeon).", "The learned potential PET-OMat, screening and relaxations of candidate slabs, 4 runs: from 2.2 min (at most 112 atoms, 1 face) to 7.5 min (at most 112 atoms, 12 faces) on 16 vCPUs (AMD EPYC), summing to 16 min.", "r²SCAN+rVV10 relaxation in a fixed cell (17 atoms, 64 k-points, cell with vacuum, 5 steps): 2.5 min on 4 vCPUs (Intel Xeon Platinum 8175M).", "r²SCAN+rVV10 relaxation in a fixed cell (51 atoms, 16 k-points, cell with vacuum, 6 steps): 14 min on 16 vCPUs (Intel Xeon).", "r²SCAN+rVV10 relaxation in a fixed cell, 3 runs (cell with vacuum): from 13 s (51 atoms, 16 k-points, 10 steps) to 18 s (102 atoms, 8 k-points, 11 steps) on one H100 GPU, summing to 46 s.", "r²SCAN+rVV10 single point, 4 runs (17 atoms): from 67 s (121 k-points, cell with vacuum) to 16 min (462 k-points) on 4 vCPUs, summing to 22 min.", "r²SCAN+rVV10 single point, 3 runs (cell with vacuum): from 2.5 min (51 atoms, 33 k-points) to 6.3 min (102 atoms, 22 k-points) on 16 vCPUs, summing to 12 min.", "r²SCAN+rVV10 single point, 3 runs: from 5 s (34 atoms, 286 k-points) to 11 s (102 atoms, 18 k-points, cell with vacuum) on one H100 GPU, summing to 22 s.", "r²SCAN+rVV10 relaxation in a fixed cell (17 atoms, 64 k-points, cell with vacuum, 6 steps): 5.8 min on 4 vCPUs (AMD EPYC 9R45).", "r²SCAN+rVV10 single point (17 atoms, 121 k-points, cell with vacuum): 2.7 min on 4 vCPUs (Intel Xeon 6975P-C).", "Together these used 13 vCPU-hours and 68 s of an H100.", "These runs were for 6 cuts of its faces together."]}}